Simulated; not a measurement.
{"material": "amorphous Nb₆₈La₃₂ oxide", "nominal_atomic_percent": {"La": 10.06, "Nb": 21.38, "O": 68.55}, "how_its_cells_were_made": "The learned potential PET-MAD-S 1.6 cooled 6 melts of about 102 atoms (starting temperature 3300 to 4100 K) at 74 to 89 K/ps, with its pressure corrected to DFT's, to 45% of their starting temperature, and then to 300 K in a few ps. VASP, in r²SCAN+rVV10 without spin, then relaxed each glass's atoms and volume at 0 K. Springs kept the hot anions from pairing. So fast a quench leaves more disorder than a real glass has, and the composition may really crystallise or unmix.", "cell": "Number 5 of 6. One cell's values scatter about the glass's.", "atoms_in_the_cell": {"La": 10, "Nb": 22, "O": 70}, "structure": {"method": "A learned potential's quench, last relaxed in r²SCAN+rVV10 by our DFT code.", "cubic_cell_side_angstrom": 11.629, "positions_angstrom": {"La": [[2.54, 1.1, 11.5], [5.03, 11.46, 8.27], [8.98, 9.83, 1.88], [9.95, 3.56, 10.48], [4.72, 3.59, 1.98], [3.63, 6.8, 11.39], [8.9, 5.76, 6.96], [2.28, 8.85, 5.86], [8.95, 0.7, 6.82], [6.04, 9.06, 5.23]], "Nb": [[7.38, 3.46, 4.31], [3.8, 4.03, 9.62], [2.0, 6.44, 2.7], [2.7, 2.87, 6.73], [0.49, 5.6, 5.41], [3.5, 9.73, 1.99], [7.57, 8.73, 8.47], [6.65, 1.45, 11.58], [6.29, 0.28, 2.72], [9.93, 8.62, 5.1], [6.85, 3.24, 7.93], [4.82, 1.39, 5.13], [7.68, 6.72, 11.6], [7.38, 6.48, 3.34], [5.01, 6.2, 7.41], [2.2, 9.92, 9.53], [0.84, 5.26, 8.38], [10.62, 9.58, 7.9], [0.76, 3.72, 1.98], [6.02, 9.96, 11.44], [10.32, 1.64, 3.22], [0.43, 1.46, 8.71]], "O": [[1.86, 4.23, 5.67], [2.19, 5.37, 9.7], [6.81, 4.73, 2.75], [10.03, 0.28, 2.02], [5.82, 7.3, 3.59], [5.49, 3.25, 4.39], [6.02, 6.17, 0.33], [6.99, 1.37, 8.02], [4.68, 8.78, 0.57], [3.56, 5.55, 2.75], [4.65, 2.17, 6.94], [8.77, 5.3, 11.53], [2.47, 8.02, 1.77], [11.57, 9.02, 6.24], [1.14, 3.39, 8.08], [3.06, 9.82, 7.87], [7.91, 2.44, 10.81], [2.31, 8.45, 10.55], [3.7, 9.55, 3.82], [1.14, 11.52, 9.83], [10.89, 3.2, 1.13], [10.13, 0.91, 4.83], [6.23, 0.03, 10.37], [7.82, 7.28, 9.76], [6.71, 10.03, 7.33], [8.34, 7.22, 1.88], [7.51, 8.91, 0.19], [1.24, 6.57, 7.03], [7.09, 10.29, 3.32], [3.2, 2.33, 9.45], [4.55, 0.94, 3.21], [4.81, 11.27, 5.8], [4.9, 2.07, 0.07], [8.05, 5.25, 4.78], [10.33, 2.06, 8.44], [1.84, 1.24, 7.3], [8.16, 7.88, 4.64], [0.32, 9.07, 9.0], [9.3, 8.01, 7.45], [6.67, 7.35, 7.25], [10.51, 9.13, 3.47], [0.55, 5.1, 3.47], [5.0, 10.98, 1.4], [4.67, 6.36, 9.18], [7.32, 11.39, 0.93], [1.62, 7.12, 4.46], [7.9, 2.99, 6.1], [5.98, 9.23, 9.68], [10.92, 5.49, 9.25], [2.33, 2.85, 1.5], [11.06, 4.71, 6.65], [3.67, 10.9, 10.31], [6.76, 1.98, 1.9], [10.53, 6.74, 5.21], [1.3, 5.5, 1.17], [4.18, 7.44, 6.28], [6.22, 4.8, 6.87], [6.8, 1.1, 4.46], [8.34, 4.07, 8.58], [8.95, 9.98, 8.95], [9.24, 10.13, 6.0], [11.06, 11.39, 7.77], [3.91, 4.46, 11.42], [3.02, 2.02, 5.04], [3.62, 4.55, 7.6], [5.66, 3.66, 9.33], [2.22, 10.88, 1.48], [0.51, 2.27, 10.4], [0.38, 2.45, 3.4], [8.86, 2.86, 3.3]]}}, "density": {"method": "The volume that VASP's r²SCAN+rVV10 gave after the learned potential's quench.", "known_error": "It was 4% from the measured density (root mean square) in 45 oxide glasses and dense films.", "g_per_cm3": 4.81}, "thermal_conductivity": {"method": "Calculated by the harmonic theory of Allen and Feldman, in r²SCAN+rVV10 without spin, by our plane-wave PAW DFT code. That relaxed the cell's atoms again at its volume, to 0.003 eV/Å, and found its force constants by perturbation theory, at 500 eV and Γ. They were interpolated to 4×4×4 wavevectors, with the long-ranged forces of the Born charges. A mode's diffusivity sums its couplings to the others by the heat flux, and we gave that sum's delta function a Gaussian's standard deviation of 1 meV, which is four spacings of the lower half of the modes. The modes have Bose–Einstein statistics, and the structure is frozen at every temperature. Anharmonicity, the long free paths of sound waves, any electrons' heat and a film's interfaces are left out.", "known_error": "It usually reads low, and it failed its check on films. For about 55 bulk oxide glasses at room temperature, it gave a median 0.8 of the measured value, and 0.65 to 1.1 for eight in ten. About a quarter of those were measured as diffusivities, which we multiplied by our own heat capacities. For 19 oxide and nitride films the median was 0.8 too, but that range was 0.5 to 1.6, and it predicted the changes between one laboratory's films no better than assuming none. In–Zn and In–Ga–Zn oxides read 0.45 to 0.75, and no oxide of Hf or Zr could be checked. Other temperatures are nearly unchecked, and the cold values can be much lower still, as Si₃N₄'s was at 100 K.", "cautions": ["Some of these results are doubtful; see the notes after them."], "at_300_k_w_per_m_k": 0.65, "along_x_y_and_z_at_300_k_w_per_m_k": [0.598, 0.685, 0.668], "by_temperature_w_per_m_k": {"100 K": 0.355, "150 K": 0.467, "200 K": 0.548, "250 K": 0.607, "300 K": 0.65, "400 K": 0.707, "500 K": 0.74, "600 K": 0.76}, "notes_on_the_results": {"cautions": ["In this cell, some interpolated modes away from Γ are imaginary, and are left out."]}}, "dielectric_response": {"method": "Perturbation theory in r²SCAN+rVV10 by our DFT code, on a shifted 2×2×2 mesh, with the ions' part from the harmonic modes at Γ. One soft mode can dominate that part in a cell.", "known_error": "These weren't themselves checked against measurements. In 356 oxide cells both constants were a median 2% above those of a method in VASP, whose static constant erred by about 25% against measured oxides. That one was 1.6 to 1.8 times too high for five of nine films with much La or Zr, and only 0.4 to 0.6 of the four highest measured constants, those of Nb₂O₅, SrTa₂O₆, LaLuO₃ and a bismuth borate.", "electronic_dielectric_constant": 4.11, "static_dielectric_constant": 28.5, "mean_born_charges_e": {"La": 4.56, "Nb": 5.44, "O": -2.36}}, "run_times": ["r²SCAN+rVV10 relaxation, perturbation theory with a field and Allen–Feldman sums in our DFT code (102 atoms): 692 s on 16 vCPUs (AMD EPYC)."]}